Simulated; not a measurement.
{"formula": "Sc5Co2Ga", "space_group": "I4/mcm", "property": "Bader charges", "method": {"name": "r²SCAN, with Bader's analysis of the density", "program": "our DFT code", "known_error": "In our tests on over 100 crystals, our DFT code's and VASP's mean charges of an element differed by 0.01 e in the median, and by about 0.3 e at most, in perchlorates, where our DFT code's match a calculation with all the electrons."}, "notes": ["Sites are numbered by element in the order of the structure's list, and are given only where an element's atoms differ by 0.05 e or more.", "A range is over the atoms of one site, which the magnetic order or its distortion makes unlike.", "A Bader charge is not an oxidation state: in a salt it's usually smaller, and in an alloy it also counts how the atoms share the space.", "Our own script averages the atoms' charges, and gives any maximum of the density on a bond between two like atoms of a non-metal or metalloid to those atoms.", "Electrons between the atoms, as in an electride, count as an atom's unless the density has a maximum there.", "The remaining notes are on the crystal's structure and ground state.", "r²SCAN puts the magnetic metals Cr, Fe and Co too low in energy beside many of their compounds, so one that has been made can seem unstable, most of all where that element is among its competing phases.", "r²SCAN can give a metal moments that are too large, or that the real one lacks, and can choose the wrong order."], "caution": "The crystal's structure or ground state is in some doubt; see the notes after the results.", "values": {"mean_charges_e": {"Sc": 1.31, "Co": -2.11, "Ga": -2.31}, "charges_of_unlike_sites_e": {"Sc1": 1.34, "Sc2": {"from": 1.27, "to": 1.33}, "Co": {"from": -2.15, "to": -2.07}}, "mean_basin_volumes_Å3": {"Sc": 13.3, "Co": 25.2, "Ga": 33.8}}, "structure": {"cell": {"a": 7.033, "c": 12.201}, "sites": [["Sc", "4c", 0, 0, 0], ["Sc", "16l", 0.161, 0.661, 0.139], ["Co", "8h", 0.3673, 0.8673, 0], ["Ga", "4a", 0, 0, 0.25]], "relaxed_in": "r²SCAN", "starting_structure": "a calculated one from the Alexandria database"}, "ground_state": {"method": "r²SCAN", "program": "our DFT code", "energy_above_hull_meV_per_atom": 89, "magnetic_order": "antiferromagnetic"}, "notes_on_the_results": {"notes": ["The remaining notes are on the crystal's structure and ground state.", "Started from a learned potential's guess instead, DFT relaxes the crystal into another form, with space group I4/mcm and 19.38 Å³ per atom, which is 9 meV per atom lower.", "Another structure of this formula, one from Alexandria in space group I4/mcm too, with much the same sites but 2% larger in volume, lies 8 meV per atom below the crystal.", "In its magnetic order, a distortion strains the crystal by up to 0.5% and shifts atoms by up to 0.04 Å, which is averaged out in the structure that is given."]}, "run_times": {"this_property": ["Our DFT code, r²SCAN single point with Bader charges (32 atoms, 144 k-points, spin-polarised): 6.4 min on 16 vCPUs (Intel Xeon)."]}}